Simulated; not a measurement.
{"material": "amorphous SiO₂/largely crystalline HfO₂ with an oxide layer of 50% Ga and 50% Li", "family": "dipole layers between amorphous silica and largely crystalline hafnia", "design": {"dopant": "Li", "codopant": "Ga", "share": 50}, "added_cations_1e14_per_cm2": {"Ga": 3.63, "Li": 3.63}, "method": "Learned potentials made this structure. NEP89 quenched the two films, and PET-MAD relaxed them, and then, with every mass set to 25 u, melted the middle of the stack at 5000 K, held it at 3200 K for 4.5 ps, cooled it to 1400 K in 9 ps and then to 100 K, and relaxed it. r²SCAN at 500 eV (PAW, Γ point, dipole correction) then relaxed it for up to 12 steps, towards 0.12 eV/Å. Atoms tagged 0 stayed where the potentials put them, and those tagged 2 moved as one body. The undoped stacks' and crystalline oxides' values were calculated beforehand in the DFT code, with the same PAW files. A threshold shift is the vacuum step of a blank, which is the same stack with a layer of HfO₂, less this stack's.", "check_against_measurements": "This method missed its check: for six elements, differences between mean shifts were 0.32 V off, where 0.25 was allowed and predicting no change gives 0.44. That supports a large change's direction, and not its size. The other quantities are unchecked. No measured shift was compared for Ga. No measured shift was compared for Li.", "limits": "There is no silicon channel, gate metal or fixed charge, and the layer was put at the interface by hand. The potentials have no explicit long-range electrostatics. PET-MAD's energies favour large dipoles more than r²SCAN's do, so it probably exaggerates differences between layers. The slab's free faces can set its gap. The melt's height is fixed by an assumed volume for each oxide, which the added thickness mostly repeats.", "note": "This is one small glass. Its step scatters from glass to glass by 0.6 to 1.2 V, depending on the layer, so only the mean of many is a prediction. A state's shares are as the DFT code divides it among the atoms, and another division would give other shares.", "zero_of_the_shifts": "The blank only adds HfO₂ to HfO₂, which should shift nothing, yet its vacuum step lies 0.26 ± 0.05 V from that of the stack with no layer, for an unknown cause. So the zero of these shifts is unsure by about that much, and those from the blank were mostly more negative than the measured ones.", "threshold_shift_of_all_cells_V": {"mean": -0.603, "standard_error": 0.082, "cells": 127, "mean_from_the_stack_with_no_layer": -0.336}, "r2SCAN": {"vacuum_step_hafnia_less_silica_eV": 0.113, "slab_gap_eV": 3.846, "highest_filled_state_shares": {"O": 0.95, "Si": 0.0, "Hf": 0.05, "Ga": 0.0, "Li": 0.0}, "lowest_empty_state_shares": {"O": 0.67, "Si": 0.3, "Hf": 0.0, "Ga": 0.01, "Li": 0.03}, "threshold_shift_V": -2.116, "largest_force_left_eV_per_angstrom": 0.31, "dopants": {"Ga": {"effective_coordination_number": 4.41, "oxygen_bond_angstrom": 1.893, "share_of_its_oxygens_on_Si": 0.47, "share_of_its_oxygens_on_Hf": 0.65}, "Li": {"effective_coordination_number": 2.75, "oxygen_bond_angstrom": 1.976, "share_of_its_oxygens_on_Si": 0.91, "share_of_its_oxygens_on_Hf": 0.27}}, "Si_O_Si_bridges": 39, "oxygens_on_one_Si": 20, "O_O_bonds": 0}, "structure_from_the_learned_potentials": {"cell_angstrom": [10.5, 10.5, 29.0], "elements": "O O Si O Si Si Si O O O O Si O O O O O O O Si O Si O Si O Si Si O O Si O Si O O O O O Si O O Si O Si Si O O Si O O O O Si Si O O O Si O Si O O O O O O O O Si O Si Si O Hf O O Hf O Hf O O Hf O Hf O O O O O Hf Hf O O Hf O O O O Hf O O Hf O O O O O O O Hf Hf O O O O Hf O Hf O Hf Hf O O Hf Hf Hf O O Hf O O Hf O Hf O O O O Hf O Hf O O O O O O Ga Ga O Li Li O O Ga O O Li Ga O Li", "tags": "0111000110110110100101010110110110111100010001011111101100011000100111012211111112222121122112112121121111221221212222211222112122222111221121211111111111111111", "positions_angstrom": [[1.367, 3.552, 9.348], [4.276, 0.543, 12.466], [6.725, 5.142, 9.908], [5.428, 2.574, 13.526], [2.68, 0.043, 7.553], [1.785, 3.06, 7.852], [7.221, 2.867, 6.237], [6.005, 0.02, 14.424], [9.152, 10.114, 11.252], [1.906, 1.447, 7.785], [6.697, 9.012, 11.534], [5.602, 7.79, 11.525], [5.672, 4.278, 8.94], [0.808, 1.146, 10.53], [6.077, 6.394, 10.787], [3.459, 10.0, 8.899], [2.553, 3.829, 14.138], [0.466, 3.497, 6.927], [2.461, 7.602, 8.879], [1.507, 0.062, 18.547], [6.526, 1.433, 5.836], [4.628, 6.737, 14.245], [8.234, 2.994, 7.589], [7.595, 10.173, 10.82], [9.153, 5.465, 6.859], [3.406, 0.907, 16.469], [8.913, 3.71, 13.982], [6.089, 9.77, 7.07], [7.235, 1.294, 11.025], [4.899, 1.049, 13.841], [8.081, 5.749, 9.178], [0.255, 10.184, 10.945], [9.462, 2.878, 10.274], [5.876, 3.805, 6.45], [10.358, 9.878, 14.746], [1.051, 9.731, 12.287], [5.092, 5.298, 13.801], [0.572, 2.745, 10.541], [10.291, 7.312, 8.172], [7.688, 7.738, 7.647], [4.943, 3.433, 7.76], [8.081, 2.911, 15.119], [8.811, 6.591, 7.98], [9.366, 3.856, 6.707], [3.839, 0.305, 6.405], [4.082, 8.303, 10.994], [5.399, 0.698, 6.802], [1.11, 3.33, 11.943], [8.492, 5.272, 13.76], [5.154, 4.237, 16.228], [3.02, 6.849, 14.59], [8.634, 6.376, 14.998], [8.135, 2.703, 11.188], [5.242, 8.067, 8.86], [7.139, 3.946, 10.93], [1.892, 0.525, 16.875], [3.756, 8.474, 9.431], [8.5, 3.417, 5.317], [6.584, 8.789, 8.237], [5.161, 7.708, 13.052], [10.18, 6.866, 15.113], [1.533, 9.385, 7.256], [3.312, 3.668, 7.55], [7.314, 9.8, 9.286], [1.231, 1.402, 13.766], [0.505, 9.265, 9.649], [5.182, 1.82, 7.992], [1.16, 10.268, 13.877], [8.68, 2.751, 12.693], [1.309, 3.005, 13.546], [1.046, 8.33, 8.435], [0.017, 3.694, 14.292], [8.448, 9.546, 22.148], [4.95, 0.482, 23.676], [6.499, 9.001, 17.918], [3.129, 8.34, 16.029], [3.626, 7.098, 17.669], [4.766, 5.447, 18.144], [8.365, 9.217, 19.97], [5.062, 9.192, 20.07], [10.327, 2.387, 19.579], [10.195, 5.414, 21.867], [1.443, 4.295, 22.152], [3.198, 0.158, 21.864], [3.196, 5.405, 21.858], [10.32, 6.189, 18.104], [10.198, 0.163, 21.856], [8.392, 4.009, 20.088], [8.563, 5.172, 18.411], [6.698, 6.881, 23.249], [1.446, 0.48, 23.677], [5.155, 7.585, 15.551], [5.04, 0.047, 18.595], [1.443, 2.922, 23.626], [6.66, 6.172, 18.178], [8.195, 5.408, 16.25], [4.942, 2.924, 23.63], [6.598, 9.159, 15.753], [3.195, 2.88, 21.67], [7.231, 3.604, 17.91], [6.794, 2.562, 19.575], [8.445, 5.734, 23.683], [3.791, 1.54, 15.04], [2.913, 4.423, 18.137], [1.097, 9.354, 19.778], [1.452, 3.875, 20.108], [10.196, 8.137, 21.67], [6.696, 8.135, 21.666], [6.673, 7.714, 19.567], [10.197, 6.884, 23.255], [4.947, 5.732, 23.672], [4.811, 6.71, 19.82], [10.198, 2.887, 21.669], [10.234, 3.722, 18.163], [3.198, 6.879, 23.245], [3.197, 8.131, 21.661], [10.198, 1.63, 23.25], [6.698, 0.162, 21.859], [6.698, 1.628, 23.254], [3.322, 2.828, 19.494], [8.523, 1.47, 19.75], [8.448, 0.48, 23.676], [1.447, 9.545, 22.148], [3.197, 1.628, 23.254], [10.177, 7.786, 19.442], [5.03, 4.058, 19.752], [8.446, 8.176, 23.622], [3.164, 7.921, 19.548], [4.946, 8.173, 23.62], [8.449, 2.922, 23.624], [4.946, 4.291, 22.151], [6.698, 5.41, 21.86], [8.447, 4.297, 22.154], [1.782, 1.433, 19.474], [10.383, 0.583, 18.319], [8.477, 6.693, 19.826], [1.449, 8.174, 23.621], [4.948, 9.545, 22.148], [4.942, 1.519, 19.992], [8.431, 10.394, 18.274], [1.449, 5.733, 23.678], [9.432, 8.615, 17.703], [6.692, 2.883, 21.673], [3.056, 9.777, 18.625], [3.962, 1.785, 17.712], [4.404, 10.038, 16.521], [6.965, 3.923, 16.149], [10.282, 8.51, 16.04], [8.122, 10.317, 16.252], [5.248, 1.945, 11.614], [3.406, 9.426, 12.576], [7.766, 7.734, 14.929], [1.402, 8.297, 16.844], [1.226, 5.101, 18.678], [2.515, 9.566, 14.408], [6.701, 1.056, 18.154], [1.36, 5.831, 14.684], [4.38, 3.774, 14.504], [1.564, 6.737, 19.724], [8.884, 0.925, 15.068]]}, "structure_after_r2SCAN": {"cell_angstrom": [10.5, 10.5, 29.0], "elements": "O O Si O Si Si Si O O O O Si O O O O O O O Si O Si O Si O Si Si O O Si O Si O O O O O Si O O Si O Si Si O O Si O O O O Si Si O O O Si O Si O O O O O O O O Si O Si Si O Hf O O Hf O Hf O O Hf O Hf O O O O O Hf Hf O O Hf O O O O Hf O O Hf O O O O O O O Hf Hf O O O O Hf O Hf O Hf Hf O O Hf Hf Hf O O Hf O O Hf O Hf O O O O Hf O Hf O O O O O O Ga Ga O Li Li O O Ga O O Li Ga O Li", "tags": "0111000110110110100101010110110110111100010001011111101100011000100111012211111112222121122112112121121111221221212222211222112122222111221121211111111111111111", "positions_angstrom": [[1.367, 3.552, 9.348], [4.554, 0.306, 12.583], [6.737, 5.117, 9.926], [5.609, 2.426, 13.566], [2.68, 0.043, 7.553], [1.785, 3.06, 7.852], [7.221, 2.867, 6.237], [6.304, -0.087, 14.585], [9.156, 10.056, 11.264], [1.906, 1.447, 7.785], [6.708, 8.925, 11.549], [5.572, 7.731, 11.57], [5.672, 4.278, 8.94], [0.818, 1.099, 10.551], [6.063, 6.346, 10.809], [3.459, 10.0, 8.899], [2.667, 3.579, 14.122], [0.466, 3.497, 6.927], [2.461, 7.602, 8.879], [1.504, -0.621, 18.291], [6.526, 1.433, 5.836], [4.484, 6.601, 14.277], [8.234, 2.994, 7.589], [7.598, 10.113, 10.842], [9.153, 5.465, 6.859], [3.57, 0.654, 16.469], [9.003, 3.479, 14.026], [6.089, 9.77, 7.07], [7.253, 1.247, 11.02], [5.162, 0.879, 13.938], [8.081, 5.749, 9.178], [0.267, 10.134, 10.978], [9.485, 2.846, 10.251], [5.876, 3.805, 6.45], [10.374, 9.754, 14.716], [1.064, 9.605, 12.28], [4.992, 5.186, 13.803], [0.591, 2.702, 10.549], [10.291, 7.312, 8.172], [7.688, 7.738, 7.647], [4.943, 3.433, 7.76], [8.182, 2.615, 15.121], [8.811, 6.591, 7.98], [9.366, 3.856, 6.707], [3.839, 0.305, 6.405], [4.085, 8.284, 10.986], [5.399, 0.698, 6.802], [1.149, 3.241, 11.96], [8.59, 5.046, 13.84], [5.222, 3.942, 16.218], [2.897, 6.687, 14.718], [8.627, 6.112, 15.115], [8.168, 2.652, 11.181], [5.242, 8.067, 8.86], [7.183, 3.908, 10.916], [2.058, 0.271, 16.786], [3.756, 8.474, 9.431], [8.5, 3.417, 5.317], [6.584, 8.789, 8.237], [5.021, 7.606, 13.072], [10.108, 6.777, 15.266], [1.533, 9.385, 7.256], [3.312, 3.668, 7.55], [7.314, 9.8, 9.286], [1.358, 1.216, 13.719], [0.505, 9.265, 9.649], [5.182, 1.82, 7.992], [1.207, 10.09, 13.891], [8.753, 2.635, 12.665], [1.393, 2.818, 13.546], [1.046, 8.33, 8.435], [0.108, 3.476, 14.328], [8.447, 8.941, 22.189], [4.949, -0.123, 23.716], [6.505, 8.5, 17.941], [3.063, 8.171, 16.23], [3.483, 6.621, 17.636], [4.704, 4.952, 18.171], [8.307, 8.678, 20.07], [5.022, 8.64, 20.088], [10.434, 1.738, 19.596], [10.194, 4.809, 21.907], [1.443, 3.69, 22.193], [3.197, -0.447, 21.904], [3.195, 4.801, 21.898], [10.363, 5.622, 18.157], [10.197, -0.442, 21.896], [8.304, 3.49, 20.13], [8.575, 4.641, 18.477], [6.697, 6.277, 23.289], [1.445, -0.125, 23.717], [5.042, 7.43, 15.574], [5.065, -0.456, 18.65], [1.442, 2.318, 23.667], [6.634, 5.619, 18.247], [8.248, 5.062, 16.321], [4.942, 2.319, 23.671], [6.581, 8.831, 15.835], [3.195, 2.275, 21.711], [7.285, 3.067, 17.884], [6.818, 2.055, 19.587], [8.444, 5.129, 23.723], [4.012, 1.338, 15.084], [2.915, 3.871, 18.18], [1.223, 8.75, 19.779], [1.478, 3.249, 20.144], [10.196, 7.532, 21.71], [6.696, 7.53, 21.706], [6.674, 7.16, 19.602], [10.197, 6.279, 23.295], [4.946, 5.128, 23.712], [4.76, 6.179, 19.805], [10.197, 2.282, 21.709], [10.231, 3.138, 18.262], [3.197, 6.274, 23.286], [3.196, 7.527, 21.702], [10.198, 1.026, 23.291], [6.698, -0.442, 21.899], [6.697, 1.024, 23.294], [3.329, 2.249, 19.549], [8.576, 0.94, 19.787], [8.447, -0.124, 23.717], [1.446, 8.941, 22.188], [3.196, 1.024, 23.295], [10.225, 7.192, 19.523], [5.044, 3.495, 19.746], [8.446, 7.571, 23.662], [3.134, 7.407, 19.578], [4.945, 7.569, 23.66], [8.448, 2.317, 23.665], [4.946, 3.686, 22.192], [6.697, 4.805, 21.901], [8.446, 3.693, 22.194], [1.861, 0.782, 19.337], [10.398, 0.014, 18.27], [8.482, 6.15, 19.872], [1.448, 7.569, 23.661], [4.948, 8.94, 22.188], [4.98, 0.95, 20.057], [8.448, 9.841, 18.427], [1.448, 5.128, 23.718], [9.388, 8.034, 17.891], [6.691, 2.279, 21.714], [3.132, 9.16, 18.401], [4.134, 1.392, 17.781], [4.521, 9.745, 16.475], [7.025, 3.574, 16.174], [10.039, 8.487, 16.136], [8.387, 9.654, 16.301], [5.344, 1.768, 11.702], [3.563, 9.258, 12.759], [7.594, 7.333, 14.965], [1.224, 8.521, 17.081], [1.231, 4.502, 18.725], [2.523, 9.328, 14.452], [6.752, 0.508, 18.161], [1.233, 5.734, 14.759], [4.468, 3.587, 14.501], [1.599, 6.132, 19.783], [8.806, 0.554, 15.107]]}, "run_times": ["melt and quench of 2 cells with the learned potential PET-MAD, 64 runs (160 atoms): 3,092 to 6,317 s each on 4 vCPUs (AMD EPYC, Intel Xeon).", "r²SCAN relaxation, 128 runs (160 atoms): 94 to 675 s each on 16 vCPUs (AMD EPYC, Intel Xeon).", "HSE06 single point, 4 runs (160 atoms): 408 to 799 s each on 16 vCPUs (AMD EPYC, Intel Xeon)."]}